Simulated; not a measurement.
{"material": "amorphous SiO₂/largely crystalline HfO₂ with an oxide layer of 75% Nb and 25% Mo", "family": "dipole layers between amorphous silica and largely crystalline hafnia", "design": {"dopant": "Mo", "codopant": "Nb", "share": 75}, "added_cations_1e14_per_cm2": {"Mo": 1.81, "Nb": 5.44}, "method": "Learned potentials made this structure. NEP89 quenched the two films, and PET-MAD relaxed them, and then, with every mass set to 25 u, melted the middle of the stack at 5000 K, held it at 3200 K for 4.5 ps, cooled it to 1400 K in 9 ps and then to 100 K, and relaxed it. r²SCAN at 500 eV (PAW, Γ point, dipole correction) then relaxed it for up to 12 steps, towards 0.12 eV/Å. Atoms tagged 0 stayed where the potentials put them, and those tagged 2 moved as one body. The undoped stacks' and crystalline oxides' values were calculated beforehand in the DFT code, with the same PAW files. A threshold shift is the vacuum step of a blank, which is the same stack with a layer of HfO₂, less this stack's.", "check_against_measurements": "This method missed its check: for six elements, differences between mean shifts were 0.32 V off, where 0.25 was allowed and predicting no change gives 0.44. That supports a large change's direction, and not its size. The other quantities are unchecked. No measured shift was compared for Mo. No measured shift was compared for Nb.", "limits": "There is no silicon channel, gate metal or fixed charge, and the layer was put at the interface by hand. The potentials have no explicit long-range electrostatics. PET-MAD's energies favour large dipoles more than r²SCAN's do, so it probably exaggerates differences between layers. The slab's free faces can set its gap. The melt's height is fixed by an assumed volume for each oxide, which the added thickness mostly repeats.", "note": "This is one small glass. Its step scatters from glass to glass by 0.6 to 1.2 V, depending on the layer, so only the mean of many is a prediction. A state's shares are as the DFT code divides it among the atoms, and another division would give other shares.", "zero_of_the_shifts": "The blank only adds HfO₂ to HfO₂, which should shift nothing, yet its vacuum step lies 0.26 ± 0.05 V from that of the stack with no layer, for an unknown cause. So the zero of these shifts is unsure by about that much, and those from the blank were mostly more negative than the measured ones. This layer's mean shift is negative from the blank and positive from the stack with no layer, so the calculation doesn't show which way it moves a threshold.", "threshold_shift_of_all_cells_V": {"mean": -0.178, "standard_error": 0.065, "cells": 124, "mean_from_the_stack_with_no_layer": 0.084}, "r2SCAN": {"vacuum_step_hafnia_less_silica_eV": -1.814, "slab_gap_eV": 2.884, "highest_filled_state_shares": {"O": 0.96, "Si": 0.03, "Hf": 0.0, "Nb": 0.0, "Mo": 0.01}, "lowest_empty_state_shares": {"O": 0.37, "Si": 0.0, "Hf": 0.04, "Nb": 0.22, "Mo": 0.37}, "threshold_shift_V": 0.475, "largest_force_left_eV_per_angstrom": 0.093, "dopants": {"Mo": {"effective_coordination_number": 4.13, "oxygen_bond_angstrom": 1.798, "share_of_its_oxygens_on_Si": 0.22, "share_of_its_oxygens_on_Hf": 0.33}, "Nb": {"effective_coordination_number": 4.76, "oxygen_bond_angstrom": 1.925, "share_of_its_oxygens_on_Si": 0.27, "share_of_its_oxygens_on_Hf": 0.58}}, "Si_O_Si_bridges": 42, "oxygens_on_one_Si": 12, "O_O_bonds": 0}, "structure_from_the_learned_potentials": {"cell_angstrom": [10.5, 10.5, 30.0], "elements": "O Si O O O O Si O O O Si O O O Si O O Si O Si O Si O O O Si O Si Si O Si Si O O O O Si O O O O O Si O O O O O Si Si Si Si O O O O O O O O Si O O Si Si Si O O Si O Si O Hf O O O Hf Hf Hf O O O Hf Hf O O O Hf Hf O O Hf O O O O Hf O O Hf Hf Hf O O O O O O Hf O Hf O O O O O Hf O Hf Hf O Hf O Hf O O O O O O Hf O Hf O O O O O Hf Hf O O O O O O O Nb O O Nb Mo O Nb O Nb O O O O Mo O O O O O O O Nb Nb O O O", "tags": "10101111011001011011101010001011110111000010000100101010010000010110110022222221112212211212111112211222112221112121212121212121221122121211121111111111111111111111111111111", "positions_angstrom": [[8.232, 4.314, 12.316], [9.276, 6.598, 8.731], [2.39, 0.862, 12.883], [2.996, 5.014, 5.014], [9.504, 1.953, 10.069], [10.492, 0.075, 12.418], [3.396, 7.845, 12.834], [0.794, 4.649, 15.115], [1.563, 6.036, 6.745], [8.813, 6.204, 10.27], [1.514, 10.146, 12.188], [9.256, 2.443, 7.299], [2.486, 1.594, 8.739], [6.25, 7.252, 14.83], [8.118, 1.306, 7.188], [7.702, 10.42, 10.735], [6.051, 3.278, 13.28], [5.619, 5.34, 8.285], [3.862, 1.274, 10.826], [2.96, 0.424, 9.759], [6.738, 8.011, 11.141], [3.418, 9.474, 7.268], [7.314, 3.384, 18.859], [8.483, 7.932, 8.213], [0.665, 2.767, 17.767], [4.455, 5.193, 5.717], [5.246, 6.572, 5.355], [1.819, 4.564, 6.082], [7.417, 2.896, 12.492], [4.248, 5.209, 7.375], [2.823, 2.038, 11.839], [0.278, 3.003, 10.106], [0.437, 7.574, 15.274], [9.906, 6.168, 12.783], [0.328, 7.123, 8.678], [4.188, 7.714, 11.385], [9.179, 0.227, 13.346], [10.43, 4.335, 10.944], [0.644, 3.569, 8.586], [4.739, 2.2, 7.431], [10.146, 8.079, 6.304], [4.772, 8.794, 6.693], [7.106, 9.434, 11.901], [6.522, 4.073, 7.766], [7.016, 1.912, 6.154], [3.622, 9.763, 8.871], [6.17, 6.789, 7.813], [7.065, 2.45, 10.965], [5.922, 2.996, 6.675], [5.887, 7.631, 6.44], [7.934, 1.39, 10.105], [8.675, 8.676, 6.787], [5.109, 9.283, 16.329], [8.685, 10.321, 6.836], [1.512, 2.441, 10.969], [0.257, 4.085, 5.979], [2.465, 3.141, 6.603], [1.769, 10.204, 10.579], [2.119, 8.528, 7.122], [7.323, 1.287, 8.602], [10.026, 3.853, 7.432], [3.101, 0.407, 6.535], [5.366, 3.873, 5.415], [5.567, 6.882, 11.085], [0.922, 7.451, 7.184], [9.288, 5.273, 11.543], [5.914, 10.006, 12.819], [9.201, 5.213, 7.833], [7.208, 2.68, 17.392], [5.44, 5.741, 9.868], [3.167, 1.871, 7.283], [7.318, 8.254, 5.95], [9.691, 2.396, 23.456], [8.336, 9.4, 24.917], [3.086, 5.896, 24.926], [8.336, 5.895, 24.918], [9.704, 5.895, 23.449], [7.034, 4.143, 24.555], [9.704, 9.397, 23.448], [1.351, 0.51, 19.313], [4.093, 2.408, 21.301], [3.292, 6.24, 13.233], [1.789, 7.645, 24.556], [7.041, 7.646, 24.548], [1.655, 2.549, 20.674], [8.278, 0.66, 22.966], [5.886, 2.398, 24.984], [1.701, 4.552, 17.055], [8.026, 7.584, 20.862], [3.028, 4.138, 22.975], [1.463, 7.808, 19.085], [1.781, 0.648, 24.563], [2.005, 4.739, 19.059], [4.126, 9.4, 21.353], [4.625, 4.164, 19.44], [9.52, 7.66, 19.535], [8.774, 10.258, 16.501], [0.634, 2.396, 24.986], [5.557, 4.143, 23.171], [5.462, 2.261, 19.684], [2.981, 4.27, 20.776], [4.452, 5.896, 23.454], [0.308, 4.143, 23.173], [5.896, 5.901, 24.976], [7.901, 8.32, 16.781], [9.427, 2.288, 21.287], [3.04, 7.648, 22.972], [5.556, 0.65, 23.172], [4.439, 2.397, 23.463], [1.646, 5.992, 21.121], [2.749, 0.664, 20.839], [6.885, 9.376, 21.281], [5.897, 9.394, 24.978], [6.863, 2.406, 21.157], [5.566, 7.648, 23.16], [6.765, 3.554, 16.102], [7.034, 0.649, 24.555], [8.336, 1.592, 17.094], [4.451, 9.398, 23.456], [5.476, 9.417, 19.804], [3.077, 2.399, 24.944], [2.782, 7.667, 20.851], [8.278, 4.137, 22.967], [8.2, 4.025, 20.811], [0.644, 5.899, 24.98], [4.118, 8.704, 14.004], [3.085, 9.399, 24.928], [9.445, 0.621, 19.353], [0.308, 0.65, 23.172], [3.026, 0.66, 22.977], [5.418, 6.11, 19.401], [6.953, 5.694, 20.648], [1.783, 4.143, 24.562], [8.328, 2.398, 24.935], [4.175, 7.737, 19.357], [0.318, 7.647, 23.163], [4.209, 5.969, 21.253], [8.291, 7.648, 22.962], [8.032, 0.635, 20.899], [0.241, 5.92, 19.593], [9.431, 9.451, 21.24], [0.644, 9.393, 24.979], [6.678, 7.816, 19.34], [10.319, 9.335, 17.63], [2.65, 6.337, 16.763], [4.643, 1.197, 14.959], [1.577, 9.347, 21.045], [10.214, 6.026, 14.654], [8.357, 9.364, 12.956], [4.178, 0.607, 19.46], [4.882, 2.851, 15.881], [7.142, 6.836, 16.197], [9.715, 0.127, 14.876], [1.52, 7.832, 16.995], [8.52, 5.805, 15.516], [0.199, 2.211, 19.415], [4.579, 4.583, 15.016], [3.321, 3.207, 16.735], [1.974, 8.646, 12.646], [6.103, 6.035, 17.427], [5.358, 9.962, 14.788], [9.364, 5.855, 21.319], [6.693, 0.518, 19.371], [8.372, 1.667, 13.096], [9.837, 4.06, 19.583], [5.79, 5.854, 12.337], [0.186, 5.868, 17.554], [5.644, 2.035, 17.551], [4.553, 4.728, 13.199], [0.136, 9.406, 19.593], [7.09, 10.325, 15.208], [3.415, 3.389, 12.491], [2.483, 9.196, 16.658]]}, "structure_after_r2SCAN": {"cell_angstrom": [10.5, 10.5, 30.0], "elements": "O Si O O O O Si O O O Si O O O Si O O Si O Si O Si O O O Si O Si Si O Si Si O O O O Si O O O O O Si O O O O O Si Si Si Si O O O O O O O O Si O O Si Si Si O O Si O Si O Hf O O O Hf Hf Hf O O O Hf Hf O O O Hf Hf O O Hf O O O O Hf O O Hf Hf Hf O O O O O O Hf O Hf O O O O O Hf O Hf Hf O Hf O Hf O O O O O O Hf O Hf O O O O O Hf Hf O O O O O O O Nb O O Nb Mo O Nb O Nb O O O O Mo O O O O O O O Nb Nb O O O", "tags": "10101111011001011011101010001011110111000010000100101010010000010110110022222221112212211212111112211222112221112121212121212121221122121211121111111111111111111111111111111", "positions_angstrom": [[8.209, 4.255, 12.297], [9.276, 6.598, 8.731], [2.261, 0.742, 12.859], [2.996, 5.014, 5.014], [9.484, 1.928, 10.073], [10.368, 0.01, 12.384], [3.233, 7.747, 12.706], [0.467, 4.449, 14.99], [1.563, 6.036, 6.745], [8.763, 6.182, 10.243], [1.38, 10.065, 12.108], [9.256, 2.443, 7.299], [2.486, 1.594, 8.739], [5.903, 7.248, 14.818], [8.118, 1.306, 7.188], [7.65, 10.397, 10.722], [5.974, 3.273, 13.193], [5.619, 5.34, 8.285], [3.793, 1.208, 10.866], [2.915, 0.404, 9.749], [6.67, 7.974, 11.073], [3.418, 9.474, 7.268], [6.926, 3.144, 18.783], [8.483, 7.932, 8.213], [0.298, 2.478, 17.657], [4.455, 5.193, 5.717], [5.246, 6.572, 5.355], [1.819, 4.564, 6.082], [7.354, 2.861, 12.456], [4.248, 5.209, 7.375], [2.735, 1.95, 11.872], [0.251, 2.988, 10.097], [0.166, 7.4, 15.223], [9.797, 6.157, 12.738], [0.328, 7.123, 8.678], [4.101, 7.664, 11.309], [9.061, 0.16, 13.322], [10.395, 4.325, 10.921], [0.644, 3.569, 8.586], [4.739, 2.2, 7.431], [10.146, 8.079, 6.304], [4.772, 8.794, 6.693], [7.015, 9.388, 11.846], [6.522, 4.073, 7.766], [7.016, 1.912, 6.154], [3.622, 9.763, 8.871], [6.17, 6.789, 7.813], [7.027, 2.424, 10.927], [5.922, 2.996, 6.675], [5.887, 7.631, 6.44], [7.92, 1.364, 10.102], [8.675, 8.676, 6.787], [4.799, 9.304, 16.271], [8.685, 10.321, 6.836], [1.466, 2.416, 10.977], [0.257, 4.085, 5.979], [2.465, 3.141, 6.603], [1.668, 10.2, 10.507], [2.119, 8.528, 7.122], [7.323, 1.287, 8.602], [10.026, 3.853, 7.432], [3.101, 0.407, 6.535], [5.366, 3.873, 5.415], [5.5, 6.849, 11.064], [0.922, 7.451, 7.184], [9.229, 5.239, 11.5], [5.783, 9.902, 12.745], [9.201, 5.213, 7.833], [6.864, 2.45, 17.311], [5.404, 5.698, 9.864], [3.167, 1.871, 7.283], [7.318, 8.254, 5.95], [9.253, 2.122, 23.334], [7.898, 9.126, 24.795], [2.648, 5.622, 24.805], [7.898, 5.621, 24.796], [9.266, 5.621, 23.328], [6.597, 3.869, 24.434], [9.266, 9.123, 23.326], [0.954, 0.241, 19.224], [3.676, 2.137, 21.175], [3.163, 6.155, 13.12], [1.351, 7.371, 24.435], [6.603, 7.372, 24.426], [1.244, 2.282, 20.557], [7.84, 0.386, 22.844], [5.448, 2.124, 24.863], [1.321, 4.282, 16.928], [7.617, 7.314, 20.737], [2.59, 3.864, 22.854], [1.073, 7.5, 19.018], [1.343, 0.374, 24.442], [1.604, 4.458, 18.941], [3.706, 9.133, 21.219], [4.224, 3.9, 19.316], [9.116, 7.39, 19.414], [8.511, 10.069, 16.427], [0.196, 2.122, 24.864], [5.119, 3.87, 23.05], [5.055, 2.0, 19.558], [2.577, 4.002, 20.649], [4.014, 5.622, 23.332], [-0.13, 3.869, 23.052], [5.458, 5.627, 24.854], [7.616, 8.113, 16.767], [9.009, 2.01, 21.153], [2.602, 7.374, 22.85], [5.118, 0.376, 23.05], [4.002, 2.123, 23.341], [1.232, 5.704, 21.014], [2.353, 0.396, 20.718], [6.462, 9.116, 21.15], [5.459, 9.12, 24.856], [6.441, 2.135, 21.042], [5.129, 7.374, 23.038], [6.496, 3.345, 16.025], [6.596, 0.375, 24.433], [8.013, 1.377, 17.051], [4.013, 9.124, 23.334], [5.07, 9.155, 19.665], [2.639, 2.125, 24.823], [2.388, 7.376, 20.736], [7.84, 3.863, 22.846], [7.786, 3.762, 20.693], [0.206, 5.626, 24.859], [3.878, 8.657, 13.894], [2.647, 9.125, 24.806], [9.044, 0.325, 19.22], [-0.13, 0.376, 23.051], [2.589, 0.386, 22.855], [5.029, 5.841, 19.258], [6.541, 5.431, 20.525], [1.345, 3.869, 24.441], [7.89, 2.124, 24.814], [3.774, 7.455, 19.232], [-0.12, 7.373, 23.041], [3.799, 5.701, 21.129], [7.853, 7.374, 22.841], [7.614, 0.366, 20.77], [-0.16, 5.645, 19.47], [9.011, 9.179, 21.125], [0.206, 9.119, 24.857], [6.275, 7.555, 19.228], [10.043, 9.061, 17.547], [2.3, 6.054, 16.709], [4.496, 1.103, 14.751], [1.16, 9.064, 20.943], [9.917, 5.869, 14.596], [8.239, 9.301, 12.924], [3.771, 0.355, 19.334], [4.602, 2.718, 15.744], [6.819, 6.682, 16.12], [9.536, 0.033, 14.872], [1.227, 7.592, 16.946], [8.15, 5.676, 15.335], [-0.202, 1.941, 19.298], [4.463, 4.526, 14.966], [2.992, 3.044, 16.52], [1.81, 8.534, 12.486], [5.789, 5.806, 17.318], [5.142, 9.832, 14.689], [8.947, 5.587, 21.192], [6.288, 0.26, 19.236], [8.263, 1.611, 13.09], [9.429, 3.783, 19.463], [5.718, 5.855, 12.34], [-0.207, 5.59, 17.43], [5.283, 1.838, 17.418], [4.471, 4.677, 13.154], [-0.249, 9.126, 19.506], [6.901, 10.083, 15.156], [3.322, 3.262, 12.599], [2.255, 8.921, 16.707]]}, "run_times": ["melt and quench of 2 cells with the learned potential PET-MAD, 64 runs (173 atoms): 2,499 to 8,274 s each on 4 vCPUs (AMD EPYC, Intel Xeon).", "r²SCAN relaxation, 127 runs (173 atoms): 129 to 1,338 s each on 16 vCPUs (AMD EPYC, Intel Xeon).", "HSE06 single point, 4 runs (173 atoms): 445 to 1,099 s each on 16 vCPUs (AMD EPYC, Intel Xeon)."]}